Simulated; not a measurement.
{"formula": "PaTc2Ga", "space_group": "P4/mmm", "property": "relaxed structure and formation energy", "method": {"name": "r²SCAN", "program": "dft", "known_error": "On compounds of Pa to Cm in our tests, with or without rVV10, it missed over 50 measured formation enthalpies by 0.07 to 0.08 eV per atom and 147 volumes by 2.2% on average. Its competing phases and elements may have used any of our builds. Put on one zero, their energies agreed within 0.13 meV per atom in nine of ten, but about one magnetic run in fifty ended in another state."}, "notes": ["A learned potential took the relaxation's first steps, and DFT finished it. No distortion of lower symmetry was looked for, except any that an order of spins or orbitals brings, so the crystal may be unstable against one.", "The values with spin–orbit coupling rest on a further run, with no atom moved. All the others leave it out. With Pa to Cm we haven't tested the coupling's effect on the formation energy against measurement, and it can differ much between functionals and between programs.", "The hull is built from a list of measured and predicted phases of these elements, in the same method. Most of those were relaxed by a learned potential and then loosely by DFT, which in a few left the potential's cell as it was.", "In our tests the cohesive energies of 22 transition metals missed by 0.4 eV per atom on average, and a compound carries its elements' errors in proportion.", "In our tests the cohesive energies of Th to Cm missed by up to 1 eV per atom.", "The density takes Tc's mass number as 98.", "The states at the Fermi level are averaged over about 0.1 eV.", "Few compounds of Pa have been made, so a missing competing phase is likelier than usual.", "DFT can miss strong correlation in the 5f bands of protactinium, so the real states at the Fermi level may be quite different."], "caution": "Some of these results are doubtful; see the notes after them.", "structure": {"cell": {"a": 4.374, "c": 3.517}, "sites": [["Pa", "1a", 0, 0, 0], ["Tc", "2e", 0, 0.5, 0.5], ["Ga", "1c", 0.5, 0.5, 0]], "relaxed_in": "r²SCAN", "before_relaxation": {"source": "a calculated one from the Open Quantum Materials Database", "space_group": "P4/mmm", "cell": {"a": 4.383, "c": 3.563}, "sites": [["Pa", "1a", 0, 0, 0], ["Tc", "2e", 0, 0.5, 0.5], ["Ga", "1c", 0.5, 0.5, 0]]}}, "values": {"formation_energy_eV_per_atom": -0.361, "energy_above_hull_meV_per_atom": 20, "cohesive_energy_eV_per_atom": 5.79, "band_gap_eV": 0.0, "states_at_fermi_level_per_eV_per_atom": 0.95, "unenhanced_sommerfeld_coefficient_mJ_per_K2_per_mol_of_atoms": 2.23, "density_g_per_cm3": 12.25, "volume_Å3_per_atom": 16.82, "magnetic_order": "none", "kind_of_order_is_decided_in_this_method": false, "list_of_orders": [{"order": "parallel spins (0.2 μB on Tc)", "energy_meV_per_magnetic_atom": -2.7}, {"order": "no moments", "energy_meV_per_magnetic_atom": 0}], "formation_energy_with_spin_orbit_eV_per_atom": -0.385, "band_gap_with_spin_orbit_eV": 0.0, "states_at_fermi_level_with_spin_orbit_per_eV_per_atom": 0.95, "dimensions_of_bonding": 3, "is_polar": false, "nearest_neighbours_Å": {"Pa–Tc": 2.81, "Tc–Ga": 2.81}, "neighbours": {"Pa": "8 Tc at 2.81 Å, 4 Ga at 3.09 Å and 2 Pa at 3.52 Å", "Tc": "4 Pa at 2.81 Å, 4 Ga at 2.81 Å and 4 Tc at 3.09 Å", "Ga": "8 Tc at 2.81 Å and 4 Pa at 3.09 Å"}, "shortest_distances_of_other_pairs_Å": {"Ga–Ga": 3.52}, "lowest_mixture_of_other_formulas": [{"formula": "PaTcGa", "space_group": "C2/m", "share_of_atoms": 0.75, "formation_energy_eV_per_atom": -0.507, "structure_is_from": "Alexandria"}, {"formula": "Tc", "share_of_atoms": 0.25}], "energy_above_that_mixture_meV_per_atom": 20}, "notes_on_the_results": {"notes": ["The formation energy is relative to tetragonal Pa, hcp Tc and α-Ga.", "Learned potentials relaxed some other structures of this formula and put them higher, and DFT didn't calculate them. The nearest is in space group Fm-3m, and is estimated to lie about 80 meV per atom higher.", "The relaxed crystal is itself among the listed phases, one from Alexandria.", "Technetium and protactinium have no stable isotopes, so this crystal is radioactive.", "The magnetic order is undecided, since the lowest states are too close to rank with confidence. One of them has a net moment of 0.4 μB per formula unit, and the values are for another.", "This is the lowest state found from seven collinear starts. The list's distances and energies, per Tc, are from rougher runs with fewer k-points, on the structure relaxed from parallel spins. The differences below zero are too small for those runs to tell, and the lowest had no final run."]}, "run_times": {"relaxation_and_ground_state": ["The learned potential PET-MAD, first guess at the structure, which DFT may not use (4 atoms): 11 s on 4 vCPUs (AMD EPYC).", "r²SCAN single point, 11 runs: from 4 s (4 atoms, 448 k-points, light settings) to 27 s (8 atoms, 224 k-points, spin-polarised, light settings) on 4 vCPUs (AMD EPYC), summing to 1.8 min.", "r²SCAN relaxation (4 atoms, 588 k-points, 7 steps): 8 s on 4 vCPUs (AMD EPYC).", "r²SCAN relaxation, 3 runs (4 atoms, 3,146 k-points, 5 steps): from 11 s to 31 s (spin-polarised) on 16 vCPUs (Intel Xeon), summing to 72 s.", "r²SCAN single point with band energies (4 atoms, 686 k-points, bands at 291 k-points): 7 s on 4 vCPUs (AMD EPYC).", "r²SCAN single point with density of states (4 atoms, 2,000 k-points): 8 s on 4 vCPUs (AMD EPYC).", "r²SCAN+SOC single point with density of states (4 atoms, 2,000 k-points): 21 s on 16 vCPUs (Intel Xeon).", "Together these used 34 vCPU-minutes."]}}